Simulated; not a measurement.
{"what": "the N 1s XPS line, atom by atom", "series": ["the N 1s line in this stack, by the atom's bonds and depth, with typical atoms of the commonest and the most unlike bondings", "the N 1s line of N in each bonding at an interface, from that of the TiN electrode there, by the stack"], "stack": "amorphous ZrO₂ between TiN(001) electrodes", "model": "The clean cell has 286 atoms and an area of 116 Å², with sides of 10.8 and 10.8 Å. It repeats the electrode and the oxide with no vacuum, so it's a shorted capacitor with two interfaces, whose outer planes of metal are 19.0 Å apart. The electrode is 5 atomic planes of rock-salt TiN(001). It has r²SCAN's lattice. The oxide has its exact formula, with no further oxygen for the electrode. So thin a glass lies partly in layers along the electrodes. The learned potential PET-MAD melted the oxide and cooled it over 19 ps to its bulk's density, with springs that kept the electrode whole and the layers from mixing. r²SCAN took the lowest of 2 such stacks, moved oxygen between its faces and its middle to let out a frozen charge, tried 28 local disturbances on it (none of the last round lowered it by over 0.06 eV), and relaxed its atoms and period. It is one model, and a real interface has many structures. A barrier comes from a straight line through the oxide's inner potentials, extended towards the metal, though in a glass they can bend. ", "method": "XPS binding energies by ΔSCF in VASP 6.6.1, with plane waves to 420 eV and PAW potentials, in the meta-GGA r²SCAN, the meta-GGA LAK and the GGA PBEsol, each self-consistent. A binding energy is the total energy with one core electron taken from one atom, less the ground state's, with the atoms held. The valence electrons relax about the hole. The hole is spherical and has no spin, and the other core electrons are frozen, so there are no multiplets, spin–orbit splittings, satellites or widths. The structures were relaxed beforehand in our DFT code's r²SCAN. The runs have the one k-point (¼, ¼, 0), 0.2 eV of Gaussian smearing and no spin. The electron goes to the Fermi level, so the cell stays neutral. The hole's periodic images are removed by this study's own model of a Gaussian charge between grounded plates, with the oxide's calculated optical permittivity. The metal's electrons screen the hole, partly on its own atom, whose gain is counted in the bands within about 1 eV of the Fermi level. Holes are made only in the metal and within about 5.5 Å of it, since in so small a cell a further one and its images can pull the oxide's conduction band down to the Fermi level. The PAW files are N, O, Ti_sv and Zr_sv. Where mixing didn't settle, a run went on by direct minimisation, and any error from FEXCP is that first try's.", "known_errors": "Against measurements, this study's HSE06 values (r²SCAN's at metals) were off on average by 0.32 eV (28.4%) in 55 shifts of atoms at interfaces or defects (with the right sign in 50 of the 51 of 0.3 eV or more), 0.33 eV (12.1%) in 16 shifts between layers (with the right sign in 16 of the 16 of 0.3 eV or more) and 0.42 eV (42% of a typical shift of 1 eV) in 38 lines counted from another element's or from a metal's Fermi level. Our marks are 25% with nine right signs in ten for each of the first two groups, and 0.5 eV for the third. By those, the first misses. Without GeO₂'s values, whose miss led us to change Ge's PAW file, the first group was 0.29 eV (26.6%) off, and the first misses. 49 more measured values have no calculated one. A measured peak's assignment to a bonding is itself often inferred, and some were measured on another shell, as Ga's and Ge's 3d. As a test of the frozen core, HSE06's shifts between gas molecules were set against all-electron ΔSCF in PySCF: N 1s was, on average over 5 shifts, 0.07 eV (2%) off. The oxide's binding energies include this model's interface dipole, and are probably too high: against 18 measurements, such stacks' barriers for electrons in our DFT code's HSE06 were 0.8 eV off on average (25%) with oxidised interfaces and 1.3 eV (42%) with stoichiometric ones, mostly too low. In r²SCAN, in two stacks on Ru, a 4 × 4 mesh of k-points lowered the metal's line by 0.12 to 0.13 eV, which can be most of a metal atom's shift, and six of the oxide's by up to 0.06 eV (6% of a shift of 1 eV). In four stacks, twice the area moved eight of the oxide's lines by −0.07 to +0.12 eV. It raised most those whose hole draws part of an electron into the oxide, as happens where the barrier is low. ", "conventions": "A shift is positive where the binding energy is higher, and counts from a layer's mean line in the clean stack: N 1s from that of the electrode. A mean line is that of the layer's regular inner atoms, with their mean initial state and the mean screening of up to three of them. In the oxide they are those 3 to 5.5 Å from the metal, which screens them more than it would a thick film, and so unevenly that this zero is uncertain by a few tenths of an eV. A shift's initial-state part is that of the core's Kohn–Sham level in the ground state, and its final-state part is the rest, which comes from how the hole is screened. Each binding energy is calculated as a difference from the same line in a gas, and put on an absolute scale by the measured N 1s at 405.56 eV in NH₃ (as given in Huang, J. Chem. Theory Comput., 20, 7990, 2024). A shift uses no measured value. Bader charges are our DFT code's, in r²SCAN, without the hole. Atoms keep their numbers in the clean stack. A depth counts from the plane that divides two layers, which an interface's own atoms can lie on either side of.", "mean_lines": [{"line": "N 1s", "layer": "electrode", "inner_atoms": 13, "of_which_a_hole_counts_in_the_mean": 1, "shift_eV": "the zero", "N 1s binding energy from the Fermi level, eV": {"r²SCAN": 397.15, "LAK": 397.09, "PBEsol": 397.38}, "standard_deviation_of_their_initial_state_shifts_in_PBEsol_eV": 0.03}], "atoms_with_a_hole": [{"atom": "N9", "place": "in the electrode's outer plane at interface 2", "bonds_angstrom": {"Ti20": 2.128, "Ti21": 2.169, "Ti43": 2.186, "Ti14": 2.19, "Ti13": 2.213, "Zr168": 2.248}, "bader_charge": -1.84, "N 1s shift, eV": {"r²SCAN": -0.03, "LAK": -0.03, "PBEsol": -0.04}, "parts_of_PBEsol's_shift_eV": {"initial_state": -0.03, "final_state": -0.01}, "N 1s binding energy from the Fermi level, eV": {"r²SCAN": 397.12, "LAK": 397.06, "PBEsol": 397.35}}, {"atom": "N17", "place": "in the electrode's outer plane at interface 2", "bonds_angstrom": {"Ti20": 2.06, "Ti49": 2.078, "Ti21": 2.099, "Ti25": 2.104, "Ti24": 2.14}, "bader_charge": -1.7, "N 1s shift, eV": {"r²SCAN": -0.52, "LAK": -0.52, "PBEsol": -0.51}, "parts_of_PBEsol's_shift_eV": {"initial_state": -0.41, "final_state": -0.1}, "N 1s binding energy from the Fermi level, eV": {"r²SCAN": 396.64, "LAK": 396.56, "PBEsol": 396.88}}, {"atom": "N61", "place": "4.2 Å into the electrode from the electrode's outer plane at interface 2", "bonds_angstrom": {"Ti65": 2.108, "Ti66": 2.111, "Ti73": 2.112, "Ti72": 2.117, "Ti95": 2.121, "Ti43": 2.135}, "bader_charge": -1.83, "N 1s shift, eV": {"r²SCAN": 0.02, "LAK": 0.02, "PBEsol": 0.02}, "parts_of_PBEsol's_shift_eV": {"initial_state": 0.02, "final_state": 0.0}, "N 1s binding energy from the Fermi level, eV": {"r²SCAN": 397.18, "LAK": 397.11, "PBEsol": 397.41}}], "agreement_of_the_functionals_on_those_shifts": {"margin": 0.1, "all methods": {"on_each_atom's_sign": {"agree": 1, "disagree": 0, "too_close_to_tell": 2}, "on_each_pair's_order": {"agree": 2, "disagree": 0, "too_close_to_tell": 1}}, "LAK against r²SCAN": {"on_each_atom's_sign": {"agree": 1, "disagree": 0, "too_close_to_tell": 2}, "on_each_pair's_order": {"agree": 2, "disagree": 0, "too_close_to_tell": 1}, "mean_difference": 0.0, "mean_absolute_difference_as_percent_of_the_mean_size": 0.0, "mean_absolute_difference_in_changes_between_atoms_as_percent_of_their_mean_size": 0.0}, "PBEsol against r²SCAN": {"on_each_atom's_sign": {"agree": 1, "disagree": 0, "too_close_to_tell": 2}, "on_each_pair's_order": {"agree": 2, "disagree": 0, "too_close_to_tell": 1}, "mean_difference": 0.0, "mean_absolute_difference_as_percent_of_the_mean_size": 3.5, "mean_absolute_difference_in_changes_between_atoms_as_percent_of_their_mean_size": 3.7}}, "PBEsol's initial-state shifts of all the N atoms, with no hole": [{"layer": "electrode", "bonded_to": "five Ti", "atoms": 12, "mean_eV": -0.38, "range_eV": [-0.49, -0.27]}, {"layer": "electrode", "bonded_to": "six Ti", "atoms": 39, "mean_eV": 0.06, "range_eV": [-0.06, 0.17]}, {"layer": "electrode", "bonded_to": "five Ti and one Zr", "atoms": 14, "mean_eV": -0.09, "range_eV": [-0.2, 0.05]}], "median minutes for one hole on 32 CPUs, with each functional starting from the last one's orbitals": {"PBEsol": 11.1, "r²SCAN": 7.2, "LAK": 6.4}, "run_times": ["single points of the ground state in VASP, in PBEsol, then r²SCAN, then LAK (286 atoms): 2,595 s on 32 vCPUs (AMD EPYC).", "single points with a core hole in VASP, in PBEsol, then r²SCAN, then LAK, 3 runs (286 atoms): 1,432 to 1,612 s each on 32 vCPUs (AMD EPYC)."]}